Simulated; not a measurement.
{"formula": "YNbFe10", "space_group": "Pmmm", "property": "relaxed structure and formation energy", "method": {"name": "r²SCAN", "program": "dft", "known_error": "On magnetic metals in our tests, it missed measured formation enthalpies by 0.08 eV per atom and volumes by 2% on average. Its competing phases and elements may have used any of our builds. Put on one zero, their energies agreed within 0.13 meV per atom in nine of ten, but about one magnetic run in fifty ended in another state."}, "notes": ["A learned potential took the relaxation's first steps, and DFT finished it. No distortion of lower symmetry was looked for, except any that an order of spins or orbitals brings, so the crystal may be unstable against one.", "The hull is built from a list of measured and predicted phases of these elements, in the same method. Most of those were relaxed by a learned potential and then loosely by DFT, which in a few left the potential's cell as it was.", "In our tests the cohesive energies of 22 transition metals missed by 0.4 eV per atom on average, and a compound carries its elements' errors in proportion.", "The states at the Fermi level are averaged over about 0.1 eV.", "A label such as Fe1 counts that element's sites, in the structure's order.", "The formation energy is relative to hcp Y (ferromagnetic in r²SCAN, unlike the real metal; the moments lower that metal by about 40 meV per Y atom), bcc Nb and ferromagnetic bcc Fe.", "Our list of phases has no other structure of this formula, so none was compared.", "r²SCAN puts the magnetic metals Cr, Fe and Co too low in energy beside many of their compounds, so one that has been made can seem unstable, most of all where that element is among its competing phases. In our tests, the formation energies of CoSb, Co₂P, Zr₂Co, HfCo₂, FeGe, FeSi and Cr₃Si lay about 0.1 to 0.2 eV per atom above measured ones, but those of Pt's alloys with Cr or Fe (CrPt₃, FePt, FePt₃ and Fe₃Pt) lay about as far below.", "r²SCAN can give a metal moments that are too large, or that the real one lacks, and can choose the wrong order."], "values": {"formation_energy_eV_per_atom": 0.103, "energy_above_hull_meV_per_atom": 120, "cohesive_energy_eV_per_atom": 4.66, "band_gap_eV": 0.0, "states_at_fermi_level_per_eV_per_atom": 0.6, "unenhanced_sommerfeld_coefficient_mJ_per_K2_per_mol_of_atoms": 1.42, "density_g_per_cm3": 7.3, "volume_Å3_per_atom": 14.03, "magnetic_order": "ferrimagnetic", "kind_of_order_is_decided_in_this_method": true, "net_moment_μB_per_formula_unit": 22.96, "dimensions_of_bonding": 3, "is_polar": false, "nearest_neighbours_Å": {"Fe–Fe": 2.42, "Nb–Fe": 2.76, "Y–Fe": 2.9}, "neighbours": {"Y": "18 Fe at 2.90 to 3.22 Å", "Nb": "18 Fe at 2.76 to 3.17 Å", "Fe1": "8 Fe (4 at 2.42 and 4 at 2.43 Å) and 4 Nb at 3.17 Å [distorted icosahedron]", "Fe2": "8 Fe at 2.51 Å and 4 Y at 3.17 Å [icosahedron]", "Fe3": "9 Fe at 2.42 to 2.83 Å, 2 Nb at 2.82 Å and 1 Y at 2.91 Å", "Fe4": "9 Fe (6 at 2.43 to 2.51 and 3 at 2.83 to 3.04 Å), 1 Nb at 2.76 Å and 2 Y at 2.90 Å", "Fe5": "8 Fe at 2.43 to 2.51 Å, 2 Nb at 3.13 Å and 2 Y at 3.22 Å [distorted icosahedron]"}, "shortest_distances_of_other_pairs_Å": {"Y–Y": 3.99, "Nb–Nb": 3.99}, "lowest_mixture_of_other_formulas": [{"formula": "NbFe5", "space_group": "F-43m", "share_of_atoms": 0.5, "formation_energy_eV_per_atom": -0.019, "structure_is_from": "Alexandria"}, {"formula": "Y6Fe23", "space_group": "Fm-3m", "share_of_atoms": 0.403, "formation_energy_eV_per_atom": -0.017, "structure_is_from": "the Materials Project"}, {"formula": "Fe", "share_of_atoms": 0.097}], "energy_above_that_mixture_meV_per_atom": 120}, "structure": {"cell": {"a": 3.991, "b": 4.931, "c": 8.558}, "sites": [["Y", "1a", 0, 0, 0], ["Nb", "1g", 0, 0.5, 0.5], ["Fe", "1d", 0.5, 0, 0.5], ["Fe", "1f", 0.5, 0.5, 0], ["Fe", "2q", 0, 0, 0.3404], ["Fe", "2r", 0, 0.5, 0.1779], ["Fe", "4v", 0.5, 0.2523, 0.2565]], "relaxed_in": "r²SCAN", "before_relaxation": {"source": "a calculated one from the Alexandria database", "space_group": "Pmmm", "cell": {"a": 3.972, "b": 4.854, "c": 8.377}, "sites": [["Y", "1a", 0, 0, 0], ["Nb", "1g", 0, 0.5, 0.5], ["Fe", "1d", 0.5, 0, 0.5], ["Fe", "1f", 0.5, 0.5, 0], ["Fe", "2q", 0, 0, 0.3436], ["Fe", "2r", 0, 0.5, 0.1813], ["Fe", "4v", 0.5, 0.2528, 0.2581]]}}, "run_times": {"relaxation_and_ground_state": ["The learned potential PET-OMat, first guess at the structure, which DFT may not use (12 atoms): 7 s on 4 vCPUs (Intel Xeon).", "r²SCAN single point, 2 runs (12 atoms, spin-polarised): 34 s (60 k-points) and 2.1 min (240 k-points, light settings) on 4 vCPUs (Intel Xeon).", "r²SCAN relaxation, 2 runs (12 atoms, 252 k-points, spin-polarised, 6 steps): 37 to 63 s each on 16 vCPUs (Intel Xeon).", "r²SCAN single point, 48 runs (12 atoms, 240 k-points, light settings): from 28 s to 2.6 min (spin-polarised) on 4 vCPUs (Intel Xeon), summing to 70 min.", "r²SCAN single point, 40 runs (spin-polarised): from 7 s (12 atoms, 288 k-points, light settings) to 92 s (12 atoms, 240 k-points, light settings) on 16 vCPUs, summing to 20 min.", "r²SCAN single point with band energies (12 atoms, 504 k-points, bands at 236 k-points, spin-polarised): 47 s on 16 vCPUs (Intel Xeon).", "Together these used 11 vCPU-hours."]}}